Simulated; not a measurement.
{"formula": "Nd2Zr2O7", "space_group": "Fd-3m", "property": "sound speeds, the Debye temperature, and rough estimates of the thermal conductivity", "method": {"name": "Christoffel's equation for sound, starting from the crystal as relaxed in revTPSS", "program": "VASP 6.6.1", "run_in": "revTPSS", "by_quantity": ["Debye temperature, longitudinal speed of sound, transverse speed of sound: revTPSS, from the elastic constants"], "in_general": "The elastic constants, from strained cells in the ground state's own method, give the speeds and the Debye temperature. Cahill's model gives the conductivity of a glass, and Slack's formula a rough one for the crystal, with no scattering calculated and the anharmonicity guessed from Poisson's ratio. In our test on 51 measured crystals, with r²SCAN's elastic constants, Slack's was typically off by a factor of 2.6, either way. The ground state's own program gives the stresses. Our own scripts fit the elastic constants to them, and apply the published formulas.", "caveats": ["Our PAW files hold the 4f electrons of Nd in the core, as those of a trivalent ion, so its 4f moments and levels are left out unless a method treats that shell by name."]}, "structure": {"origin_choice": 2, "cell": {"a": 10.709}, "sites": [["Nd", "16c", 0, 0, 0], ["Zr", "16d", 0.5, 0.5, 0.5], ["O", "8a", 0.125, 0.125, 0.125], ["O", "48f", 0.4147, 0.125, 0.125]], "relaxed_in": "revTPSS", "starting_structure": "a measured one from the Crystallography Open Database"}, "values": {"longitudinal_sound_speed_of_a_polycrystal_in_km/s": 6.75, "shear_sound_speed_of_a_polycrystal_in_km/s": 3.77, "Debye_mean_of_the_sound_speeds_in_km/s": 4.2, "highest_sound_speed_in_any_direction_in_km/s": 6.77, "lowest_sound_speed_in_any_direction_in_km/s": 3.73, "acoustic_impedance_of_a_polycrystal_in_MRayl": 42.6, "Debye_temperature_from_the_elastic_constants_in_K": 519, "least_lattice_thermal_conductivity_at_300_K_by_Cahill's_model_in_W/(m_K)": 1.14, "lattice_thermal_conductivity_at_300_K_by_Slack's_formula_in_W/(m_K)": 9.1}, "notes_on_the_results": {"notes": ["Sound, from the elastic constants by VASP's revTPSS: in a polycrystal 6.75 km/s lengthwise and 3.77 in shear, from a bulk modulus of 168 GPa, a shear modulus of 89.7 GPa and a density of 6.31 g/cm³. Its acoustic impedance is 42.6 MRayl.", "The three waves' speeds in km/s are 6.72, 3.80 and 3.80 along a. Over all directions they range from 3.73 to 6.77.", "Debye temperature: 519 K, from a mean speed of 4.20 km/s, which is over the single crystal's directions and weights the slowest waves most.", "Cahill's model gives 1.14 W/(m K) at 300 K for the conductivity that its lattice would have as a glass, which is roughly the least that it could have.", "Slack's formula gives 9.1 W/(m K) at 300 K, for 22 atoms in the primitive cell and a Grüneisen parameter of 1.62, which is only guessed from Poisson's ratio, 0.27. No scattering of phonons was calculated."]}, "run_times": {"this_calculation": ["The learned potential PET-OMat, finite-difference Hessian to precondition DFT's relaxation, 2 runs (22 atoms): 9 s each on 4 vCPUs (AMD EPYC).", "VASP, revTPSS relaxation in a fixed cell for the elastic constants, 2 runs (22 atoms, 4×4×4 k-mesh, 2 steps): 6.8 to 7.0 min each on 16 vCPUs (AMD EPYC).", "Together these used 3.7 vCPU-hours."]}}